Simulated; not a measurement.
{"formula": "Rb4ThMo4O16", "space_group": "C2/c", "property": "point defect", "of": {"defect": "Ba on Rb's site", "site": ["Rb", "8f", 0.2253, 0.2523, 0.6494]}, "method": {"name": "HSE06 supercell at one k-point, with the atoms held where r²SCAN left them after a search in PBEsol, and corrected for its size", "program": "VASP 6.6.1, with our DFT code for the band gap and the permittivities, and pydefect 0.10.1 for the correction"}, "notes": ["Charges from +1 to −1 were calculated, in a supercell of 100 atoms whose images lie 12.8 Å apart. There, at one mean-value k-point, away from Γ, VASP relaxed eleven defect structures with PBEsol, and then, with r²SCAN, the best at each charge that the defect held. A relaxation stops, often at its first step in the second functional, once it is predicted to gain under 4 meV more in the first or 8 meV in the second, and that gain is counted. One that runs out of steps may have up to 50 meV left. The size correction (after Kumagai and Oba) uses a static permittivity of 7.3 to 10.3 by axis. Of two sites it is on the one that is lowest at a charge of +1, by 0.12 eV in PBEsol. Its other charges were started only there, and on another site its levels may differ.", "Only the nearest neighbours are listed, so longer bonds may be left out.", "In such a compound of Mo, HSE06's gap may be too wide as well as too narrow, and the levels' depths err with it.", "The remaining notes are on the crystal's structure and ground state.", "In a wide-gap oxide of Ti, V, Nb, Ta, Mo or W, the gap in r²SCAN is typically 0 to 15% below the measured edge of absorption, by our tests."], "caution": "Some of these results are doubtful; see the notes after them.", "values": {"host_band_gap_eV": 5.15, "stable_charges": [1, 0], "further_charges_may_be_stable": true, "transition_levels": [{"charges": "+1/0", "above_valence_band_eV": null, "below_conduction_band_eV": null}]}, "structure": {"cell": {"a": 26.921, "b": 6.39, "c": 11.408, "beta": 114.05}, "sites": [["Rb", "8f", 0.1106, 0.2483, 0.2058], ["Rb", "8f", 0.2253, 0.2523, 0.6494], ["Th", "4e", 0, 0.7475, 0.25], ["Mo", "8f", 0.0509, 0.2453, 0.474], ["Mo", "8f", 0.1637, 0.2176, 0.9182], ["O", "8f", 0.0027, 0.0535, 0.381], ["O", "8f", 0.0318, 0.362, 0.5919], ["O", "8f", 0.0554, 0.4408, 0.3678], ["O", "8f", 0.0911, 0.1583, 0.8393], ["O", "8f", 0.114, 0.1328, 0.5546], ["O", "8f", 0.1806, 0.4221, 0.8389], ["O", "8f", 0.1834, 0.2852, 0.0804], ["O", "8f", 0.1976, 0.01, 0.4051]], "relaxed_in": "r²SCAN", "starting_structure": "a measured one from the Crystallography Open Database"}, "ground_state": {"method": "r²SCAN", "program": "our DFT code", "energy_above_hull_meV_per_atom": 0, "magnetic_order": "none"}, "notes_on_the_results": {"notes": ["VASP then ran HSE06 on two of the defect's structures and on the perfect cell, with the atoms held. Those are the states that were stable in r²SCAN or might become so, and the hybrid hasn't tested any other charge. The valence-band top is the perfect cell's highest level, moved by r²SCAN's step from its k-point to the true top, and the gap of 5.1 eV is HSE06's by our DFT code. These values leave out spin–orbit coupling, which hardly changes the ground state's gap.", "As the Fermi level rises through the gap, the defect's charge goes from +1 to 0. (+1/0) isn't settled: at a charge of 0, the study in r²SCAN, with self-interaction taken out, traps its electron, and the hybrid binds it less than that study does, and by under 0.6 eV if at all, on a structure from that study. It isn't known whether the defect can turn negative.", "Counting from the valence-band top, the study from r²SCAN's energies, in the same gap, has (+1/0) at 3.82 eV. That study's energy at a charge of 0 isn't plain r²SCAN's, whose self-interaction tends to spread a carrier. The trapped electron's energy is taken from its orbital, as calculated in the same structure without that carrier.", "At a charge of +1, it has 7 O at 2.69 to 3.10 Å, where Rb had 7 O at 2.84 to 3.26 Å.", "With self-interaction taken out, the study in r²SCAN traps an electron 1.33 eV from the conduction-band bottom, at a charge of 0. Methods can differ by half an eV or more on such a carrier, even on one structure.", "At a charge of −1 the extra electrons spread widely from each of the search's usual starting structures that settled in PBEsol, whose conduction band lies too low. A DX centre isn't ruled out.", "These further numbers aren't settled. A state at a charge of 0 isn't counted, since a carrier is bound less than in r²SCAN with its self-interaction taken out. If it is counted, then by HSE06's own states, at +1 and 0, (+1/0) lies 0.56 eV below the conduction-band bottom.", "No starting structure put a second electron into the first one's distortion, so a state with two may lie lower than any here, which would deepen its level or add one."], "on_the_method": {"known_error": "Twenty donors' levels were 0.13 eV from measured ones on average, but the eight deeper than 0.1 eV were 0.3 off and the worst 1.2."}}, "run_times": {"this_property": ["Our DFT code, r²SCAN single point (50 atoms, 15 k-points): 12 s on 16 vCPUs (AMD EPYC).", "Our DFT code, HSE06 single point with band energies (50 atoms, 9 k-points, bands at 4 k-points): 6.1 min on 32 vCPUs (AMD EPYC).", "Our DFT code, r²SCAN single point with band energies (50 atoms, 36 k-points, bands at 4 k-points): 22 s on 16 vCPUs (AMD EPYC).", "Our DFT code, r²SCAN DFPT Γ-point phonons, permittivity and Born charges with their ground state (50 atoms, 15 k-points, further k-points of its own for the field's response): 4.4 min on 16 vCPUs (AMD EPYC).", "pydefect, finite-size charge corrections, 17 runs: 2 to 3 s each on 4 vCPUs, summing to 39 s.", "Its runs, timed or not, include those on the perfect crystal, and the semilocal search for the defect's structures."]}}